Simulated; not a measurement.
{"formula": "MgNiZn11", "space_group": "C2/m", "property": "electric field gradients and quadrupole couplings", "method": {"name": "r²SCAN", "program": "our DFT code", "known_error": "In our tests on 74 crystals, 83 quadrupole couplings of various elements lay typically 10% from the measured ones, and within 25% four times in five, though small ones can be far off."}, "notes": ["The gradients are for atoms at rest. Vzz is the tensor's principal value of largest size. A coupling is the size of eQVzz/h, for the isotope's tabulated quadrupole moment Q (Stone, IAEA, INDC(NDS)-0833, 2021). A site's number counts its element's sites in the structure's order.", "The gradient at Ni is less sure than the known error says. In our repeats of gradients over 0.3 × 10²¹ V/m² that passed our other checks, our DFT code's and VASP's sizes differed by over a quarter at 17 of 48 sites of Ni and 12 of 44 of Ir, against 4% of all others."], "caution": "Some of these results are doubtful; see the notes after them.", "values": {"sites": {"Mg": {"Vzz_1e21_V_per_m2": -0.4, "asymmetry": 0.63, "isotope": "25Mg", "quadrupole_coupling_size_MHz": 1.93, "highest_NQR_line_MHz": 0.542}, "Ni": {"Vzz_1e21_V_per_m2": 0.64, "asymmetry": 0.89, "isotope": "61Ni", "quadrupole_coupling_size_MHz": 2.5, "highest_NQR_line_MHz": 1.41}, "Zn1": {"Vzz_1e21_V_per_m2": -5.2, "asymmetry": 0.27, "Vzz_axis": "towards a neighbouring Ni", "isotope": "67Zn", "quadrupole_coupling_size_MHz": 15.4, "highest_NQR_line_MHz": 4.54}, "Zn2": {"Vzz_1e21_V_per_m2": 1.62, "asymmetry": 0.9, "Vzz_axis": "at 62° to its shortest bond (to Zn)", "isotope": "67Zn", "quadrupole_coupling_size_MHz": 4.77, "highest_NQR_line_MHz": 1.28}, "Zn3": {"Vzz_1e21_V_per_m2": -4.09, "asymmetry": 0.66, "Vzz_axis": "at 16° to its shortest bond (to Ni)", "isotope": "67Zn", "quadrupole_coupling_size_MHz": 12.1, "highest_NQR_line_MHz": 3.38}, "Zn4": {"Vzz_1e21_V_per_m2": -2.85, "asymmetry": 0.7, "Vzz_axis": "at 13° to its shortest bond (to Ni)", "isotope": "67Zn", "quadrupole_coupling_size_MHz": 8.42, "highest_NQR_line_MHz": 2.34}}}, "structure": {"cell": {"a": 5.025, "b": 12.363, "c": 6.536, "beta": 112.16}, "sites": [["Mg", "2a", 0, 0, 0], ["Ni", "2c", 0, 0, 0.5], ["Zn", "2d", 0, 0.5, 0.5], ["Zn", "4e", 0.25, 0.25, 0], ["Zn", "8j", 0.118, 0.3929, 0.2184], ["Zn", "8j", 0.162, 0.1706, 0.3557]], "relaxed_in": "r²SCAN", "starting_structure": "a calculated one from the Alexandria database"}, "ground_state": {"method": "r²SCAN", "program": "our DFT code", "energy_above_hull_meV_per_atom": 50, "magnetic_order": "none"}, "notes_on_the_results": {"notes": ["At Zn2, a coarser mesh of k-points changes the gradient by 6%.", "At Mg and Ni, a coarser mesh of k-points may change the gradient by up to a quarter, or by 0.04 × 10²¹ V/m² where it is small.", "Where the asymmetry is near 1, Vzz's sign and axis say little."]}, "run_times": {"this_property": ["Our DFT code, r²SCAN single point with electric field gradients, 2 runs (13 atoms): 13 s (480 k-points) and 47 s (1,120 k-points) on 16 vCPUs."]}}